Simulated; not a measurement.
{"title": "The resistivity that dilute Pt adds to Mo3Si", "method": "Plane-wave PAW DFT in our DFT code, at 570 eV with a Fermi–Dirac smearing of 0.1 eV. In a small cell of 64 sites, r²SCAN relaxed each defect from one or more shaken starts with no symmetry, and the lowest end was searched for lower electronic and magnetic states in each functional but LAK, which is run without spin, and only where r²SCAN finds no moment. A moment that gains under 0.01 eV is dropped. That form, and up to two within 0.2 eV of it, were then relaxed with their symmetry held in a large cell of 216 sites at the crystal's own lattice, which chose between them. The resistivity is that of a lone defect in the infinite metal, to all orders in the large cell's self-consistent potential (on 3×3×3 k-points), and is averaged over its equivalent sites and orientations. One at.% is one defect for each 100 of the crystal's atoms. PBEsol, RPBE and LAK take the same structure, scaled to their own volume of the crystal. It's the cold, dilute limit, with no phonons, clusters or Kondo effect, and with no spin–orbit coupling unless that is named.", "our tests": "In our r²SCAN tests on about ten symmetric defects in six good metals, a denser mesh or a smearing of 0.04 eV changed the resistivity by at most 2%, and a cell of half the size by at most 4% (or 5% for one very weak scatterer). On 28 impurities' places, about twice as many fresh starts of the same kinds found nothing lower by more than about 0.01 eV, but other kinds of start often did. The functionals' spread is no bound on the error. Where H, B, C, N, O, F, P, S, Cl or Ar stands for a host atom, it was also searched from farther off that site. That found a lower form or pair at about one site in five, as their records say. Other guests had that search only in a few roomy hosts. About 600 of the searched sites also had a wider search in VASP, which led to a still lower form or pair at about 4% of them, so some of the rest probably have one too.", "lab check": "This method passed its lab check on elemental metals. The main method differed from the measured residual resistivities of 67 solutes and vacancies, in 12 elemental metals, by 30% on average, where our limit for passing is 35%. The 6 vacancies were off by a factor of 1.6 on average (5 too high), and the 12 solutes in cobalt by a factor of 1.6 on average (11 too low). The worst was a magnetic solute, too low by a factor of 4.9 in r²SCAN, but within a quarter in three other functionals. The main method differed from 6 less certain values, among them Ru's only two, by a factor of 2.3 on average. We found no measurement for Rh, Ir or a compound.", "host": {"formula": "Mo3Si", "structure": "A15", "space group": "Pm-3n (223)", "a, b and c in r²SCAN, Å": [4.884, 4.884, 4.884]}, "defects": [{"defect": "Pt on the Si site", "the added resistivity in the dilute limit, in µΩ·cm per at.%, as a mean over directions": {"r²SCAN": 16.4, "PBEsol": 17.1, "RPBE": 17.0, "LAK": 16.2}, "the methods' range, as % of their mean": 5, "that resistivity from the small cell, in r²SCAN": {"relaxed": 16.9, "with the host's atoms left on their sites": 16.0, "relaxed, with spin–orbit coupling": 17.8}, "the relaxed defect, in r²SCAN": {"nearest atoms' distances from it, Å (and those of their sites in the perfect crystal)": ["12 Mo at 2.77 (2.73)"], "largest move of a host atom, Å": 0.04, "swelling of the crystal at a fixed number of sites, Å³, from the stress": 4.3, "Bader charge, e": -1.43, "host atoms' median Bader charges, e": {"Si": -0.61, "Mo": 0.2}}, "search": {"starts": 1}}, {"defect": "Pt on the Mo site", "the added resistivity in the dilute limit, in µΩ·cm per at.%, as a mean over directions": {"r²SCAN": 20.7, "PBEsol": 20.4, "RPBE": 21.1, "LAK": 20.4}, "the methods' range, as % of their mean": 3, "that resistivity from the small cell, in r²SCAN": {"relaxed": 20.7, "with the host's atoms left on their sites": 20.0, "relaxed, with spin–orbit coupling": 20.8}, "the relaxed defect, in r²SCAN": {"nearest atoms' distances from it, Å (and those of their sites in the perfect crystal)": ["2 Mo at 2.53 (2.44)", "4 Si at 2.73 (2.73)", "8 Mo at 3.00 (2.99)"], "largest move of a host atom, Å": 0.09, "swelling of the crystal at a fixed number of sites, Å³, from the stress": 1.3, "Bader charge, e": -1.13, "host atoms' median Bader charges, e": {"Si": -0.61, "Mo": 0.21}}, "search": {"starts": 1}}], "where it sits": {"about": "Each place's energy over the lowest one's, in eV, with any host atom that it replaces returned to the crystal. Vibrations are left out, and this doesn't say how much dissolves. The energies depend on the host's chemical potentials, and are given at the two outer bounds, where one of its own point defects costs nothing. A compound that forms a second phase first can stop an eV or more short of either. A functional is left out if those defects lack it, or if in it they would form by themselves. A place that is lowest at both bounds is lowest at any composition, and otherwise these don't settle it.", "at the bound that is rich in Mo": {"on the Si site": {"r²SCAN": 0.0, "PBEsol": 0.0, "RPBE": 0.0}, "on the Mo site": {"r²SCAN": 2.92, "PBEsol": 2.88, "RPBE": 2.66}}, "at the bound that is rich in Si": {"on the Si site": {"r²SCAN": 0.98, "PBEsol": 0.84, "RPBE": 0.81}, "on the Mo site": {"r²SCAN": 0.0, "PBEsol": 0.0, "RPBE": 0.0}}, "halfway between those": {"on the Si site": {"r²SCAN": 0.0, "PBEsol": 0.0, "RPBE": 0.0}, "on the Mo site": {"r²SCAN": 0.97, "PBEsol": 1.02, "RPBE": 0.93}}}, "series": ["The resistivity of Pt in place of an atom in conductors for wiring", "The resistivity of foreign atoms on the Si site of Mo3Si", "The resistivity of foreign atoms on the Mo site of Mo3Si"], "structures, in r²SCAN": {"crystal": {"primitive vectors, Å": [[4.8844, 0.0, 0.0], [0.0, 4.8844, 0.0], [0.0, 0.0, 4.8844]], "atoms, Å": ["Si 0 0 0", "Si 2.4422 2.4422 2.4422", "Mo 2.4422 0 3.6633", "Mo 2.4422 0 1.2211", "Mo 0 1.2211 2.4422", "Mo 0 3.6633 2.4422", "Mo 1.2211 2.4422 0", "Mo 3.6633 2.4422 0"], "supercell, in primitive vectors": [[3, 0, 0], [0, 3, 0], [0, 0, 3]]}, "Pt on the Si site": {"place in the crystal, Å": [0.0, 0.0, 0.0], "nearest atoms, from there": ["Pt 0 0 0", "Mo 2.472 0 1.243", "Mo 0 1.243 2.472", "Mo 1.243 2.472 0", "Mo 2.472 0 -1.243", "Mo 0 1.243 -2.472", "Mo 0 -1.243 2.472", "Mo 1.243 -2.472 0", "Mo 0 -1.243 -2.472", "Mo -2.472 0 1.243", "Mo -1.243 2.472 0", "Mo -2.472 0 -1.243", "Mo -1.243 -2.472 0", "Si 2.445 2.445 2.445", "Si 2.445 2.445 -2.445", "Si 2.445 -2.445 2.445", "Si 2.445 -2.445 -2.445", "Si -2.445 2.445 2.445", "Si -2.445 2.445 -2.445", "Si -2.445 -2.445 2.445", "Si -2.445 -2.445 -2.445"]}, "Pt on the Mo site": {"place in the crystal, Å": [2.442, 0.0, 3.663], "nearest atoms, from there": ["Pt 0 0 0", "Mo 0 0 -2.531", "Mo 0 0 2.531", "Si 0 2.445 -1.224", "Si -2.445 0 1.224", "Si 0 -2.445 -1.224", "Si 2.445 0 1.224", "Mo -2.445 1.224 -1.234", "Mo -1.224 2.445 1.234", "Mo 1.224 2.445 1.234", "Mo -2.445 -1.224 -1.234", "Mo -1.224 -2.445 1.234", "Mo 1.224 -2.445 1.234", "Mo 2.445 1.224 -1.234", "Mo 2.445 -1.224 -1.234", "Si -2.449 0 -3.671", "Si 0 2.449 3.671", "Si 0 -2.449 3.671", "Si 2.449 0 -3.671"]}}, "run_times": ["r²SCAN relaxation of the perfect crystal in our DFT code (8 atoms): 7 s on 8 vCPUs (AMD EPYC).", "r²SCAN relaxations from several starts, without symmetry, in our DFT code, 2 runs (64 atoms): 430 to 860 s each on 16 vCPUs (AMD EPYC, Intel Xeon).", "r²SCAN search for lower electronic states in our DFT code, 2 runs (64 atoms): 487 to 490 s each on 16 vCPUs (AMD EPYC, Intel Xeon 6975P-C).", "PBEsol stresses of the perfect crystal, for its volume, in our DFT code (8 atoms): 12 s on 8 vCPUs (AMD EPYC).", "PBEsol search for lower electronic states in our DFT code, 2 runs (64 atoms): 183 to 240 s each on 16 vCPUs (Intel Xeon 6975P-C).", "RPBE stresses of the perfect crystal, for its volume, in our DFT code (8 atoms): 12 s on 8 vCPUs (AMD EPYC).", "RPBE search for lower electronic states in our DFT code, 2 runs (64 atoms): 167 to 259 s each on 16 vCPUs (Intel Xeon, Intel Xeon 6975P-C).", "r²SCAN relaxation in our DFT code, 2 runs (216 atoms): 165 to 642 s each on 16 vCPUs (Intel Xeon, Intel Xeon 6975P-C).", "r²SCAN residual resistivity in our DFT code, 6 runs (64 to 216 atoms): 71 to 648 s each on 16 vCPUs (AMD EPYC, Intel Xeon, Intel Xeon 6975P-C).", "PBEsol residual resistivity in our DFT code, 2 runs (216 atoms): 471 to 497 s each on 16 vCPUs (AMD EPYC, Intel Xeon 6975P-C).", "RPBE residual resistivity in our DFT code, 2 runs (216 atoms): 614 to 798 s each on 16 vCPUs (AMD EPYC 9755, Intel Xeon).", "LAK stresses of the perfect crystal, for its volume, in our DFT code (8 atoms): 23 s on 8 vCPUs (AMD EPYC).", "LAK residual resistivity in our DFT code (216 atoms): 695 s on 16 vCPUs (Intel Xeon).", "r²SCAN+SOC residual resistivity in our DFT code, 2 runs (64 atoms): 291 to 892 s each on 16 vCPUs (AMD EPYC, Intel Xeon).", "r²SCAN single point on the perfect supercell in our DFT code, 2 runs (64 to 216 atoms): 10 to 45 s each on 16 vCPUs (AMD EPYC).", "PBEsol single point on the perfect supercell in our DFT code (216 atoms): 26 s on 16 vCPUs (AMD EPYC).", "RPBE single point on the perfect supercell in our DFT code (216 atoms): 36 s on 16 vCPUs (AMD EPYC).", "r²SCAN stresses of the perfect crystal, for its volume, in our DFT code (8 atoms): 22 s on 8 vCPUs (AMD EPYC).", "LAK residual resistivity in our DFT code, in which at least one calculation stopped for want of memory: 391 s on 16 vCPUs (Intel Xeon).", "LAK residual resistivity in our DFT code (216 atoms): 39 s on one H100."]}